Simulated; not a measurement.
{"formula": "V9Sb7O32", "space_group": "P-1", "property": "relaxed structure and formation energy", "method": {"name": "r²SCAN+U (U = 1 eV on V)", "program": "dft", "known_error": "On oxides and halides with a U in our tests, it missed measured formation enthalpies by 0.03 eV per atom and volumes by 1% on average. Its competing phases and elements may have used any of our builds. Put on one zero, their energies agreed within 0.13 meV per atom in nine of ten, but about one magnetic run in fifty ended in another state."}, "notes": ["A learned potential took the relaxation's first steps, and DFT finished it. No distortion of lower symmetry was looked for, except any that an order of spins or orbitals brings, so the crystal may be unstable against one.", "The values with spin–orbit coupling rest on a further run, with no atom moved and the spins started along c. All the others leave it out.", "The hull is built from a list of measured and predicted phases of these elements, in the same method. Most of those were relaxed by a learned potential and then loosely by DFT, which in a few left the potential's cell as it was.", "The energies of the metals with a U, and of O₂, F₂ and Cl₂, each have a shift that is fitted to measured formation enthalpies.", "A label such as V1 counts that element's sites, in the structure's order.", "The formation energy is relative to V's fitted energy, rhombohedral Sb and O₂'s fitted energy.", "Our list of phases has no other structure of this formula, so none was compared.", "The relaxed crystal is itself among the listed phases, one from the Materials Project.", "Its gap is called direct or indirect in the zone of the magnetic cell, which is twice as large as the crystal's primitive cell and folds its bands.", "In our tests on oxides, the gap in r²SCAN with a U missed measured ones by 0.5 eV on average, and was about as often too wide as too narrow.", "r²SCAN+U can choose the wrong magnetic order, or give one to a crystal that really has none."], "caution": "Some of these results are doubtful; see the notes after them.", "structure": {"cell": {"a": 4.598, "b": 7.681, "c": 15.139, "alpha": 102.49, "beta": 90.28, "gamma": 89.75}, "sites": [["V", "1a", 0, 0, 0], ["V", "2i", -0.0063, 0.7501, 0.2492], ["V", "2i", 0.0075, 0.1253, 0.371], ["V", "2i", 0.4989, 0.5634, 0.6891], ["V", "2i", 0.4991, 0.6874, 0.0626], ["Sb", "1g", 0, 0.5, 0.5], ["Sb", "2i", -0.0007, 0.3794, 0.1229], ["Sb", "2i", 0.4994, 0.9433, 0.8127], ["Sb", "2i", 0.5017, 0.1863, 0.5666], ["O", "2i", 0.1905, 0.6352, 0.6112], ["O", "2i", 0.2021, 0.7573, 0.987], ["O", "2i", 0.189, 0.5118, 0.234], ["O", "2i", 0.1941, 0.8899, 0.3611], ["O", "2i", 0.1937, 0.017, 0.7394], ["O", "2i", 0.2117, 0.3894, 0.8658], ["O", "2i", 0.192, 0.1398, 0.1103], ["O", "2i", 0.2028, 0.2657, 0.4875], ["O", "2i", 0.3006, 0.822, 0.1695], ["O", "2i", 0.3057, 0.7055, 0.8033], ["O", "2i", 0.3076, 0.3242, 0.675], ["O", "2i", 0.3041, 0.9486, 0.5482], ["O", "2i", 0.3028, 0.5793, 0.4243], ["O", "2i", 0.3056, 0.4525, 0.047], ["O", "2i", 0.3104, 0.0788, 0.9259], ["O", "2i", 0.3084, 0.1982, 0.2959]], "relaxed_in": "r²SCAN+U (U = 1 eV on V)", "before_relaxation": {"source": "a calculated one from the Alexandria database", "space_group": "P-1", "cell": {"a": 4.668, "b": 7.803, "c": 15.348, "alpha": 102.43, "beta": 90.07, "gamma": 90.01}, "sites": [["V", "1a", 0, 0, 0], ["V", "2i", 0.0054, 0.7498, 0.2471], ["V", "2i", 0.0092, 0.126, 0.3714], ["V", "2i", 0.4938, 0.5619, 0.6883], ["V", "2i", 0.4935, 0.6879, 0.0618], ["Sb", "1g", 0, 0.5, 0.5], ["Sb", "2i", 0.0052, 0.3795, 0.123], ["Sb", "2i", 0.4941, 0.9402, 0.8122], ["Sb", "2i", 0.4993, 0.1863, 0.5669], ["O", "2i", 0.1864, 0.6344, 0.6104], ["O", "2i", 0.1877, 0.7608, 0.9853], ["O", "2i", 0.1922, 0.5161, 0.2369], ["O", "2i", 0.1917, 0.8849, 0.3597], ["O", "2i", 0.195, 0.0211, 0.7362], ["O", "2i", 0.1963, 0.3853, 0.8577], ["O", "2i", 0.1986, 0.1424, 0.1138], ["O", "2i", 0.2005, 0.265, 0.4878], ["O", "2i", 0.2907, 0.8288, 0.1774], ["O", "2i", 0.2962, 0.7038, 0.7993], ["O", "2i", 0.2967, 0.3214, 0.6742], ["O", "2i", 0.3046, 0.9484, 0.5474], ["O", "2i", 0.3081, 0.5796, 0.4249], ["O", "2i", 0.3086, 0.4539, 0.0499], ["O", "2i", 0.3114, 0.0745, 0.923], ["O", "2i", 0.3153, 0.1984, 0.298]]}}, "values": {"formation_energy_eV_per_atom": -2.137, "energy_above_hull_meV_per_atom": 4, "band_gap_eV": 0.32, "gap_is_direct": false, "least_direct_gap_eV": 0.45, "density_g_per_cm3": 5.8, "volume_Å3_per_atom": 10.87, "magnetic_order": "antiferromagnetic", "kind_of_order_is_decided_in_this_method": true, "net_moment_μB_per_formula_unit": 0.0, "formation_energy_with_spin_orbit_eV_per_atom": -2.13, "band_gap_with_spin_orbit_eV": 0.32, "dimensions_of_bonding": 3, "is_polar": false, "nearest_neighbours_Å": {"V–O": 1.88, "Sb–O": 1.94}, "neighbours": {"V1, V2, V3 and V4": "6 O at 1.95 to 2.06 Å [VO₆ octahedron, angles 78 to 103°]", "V5": "6 O at 1.88 to 1.99 Å [VO₆ octahedron, angles 78 to 101°]", "Sb1, Sb2, Sb3 and Sb4": "6 O at 1.94 to 2.03 Å [SbO₆ octahedron, angles 78 to 103°]", "O1, O2, O3, O6, O9, O11, O15 and O16": "1 Sb at 1.97 to 2.00 Å and 2 V at 1.88 to 2.06 Å", "O4, O5 and O14": "1 Sb at 1.94 to 1.98 Å and 2 V at 1.96 to 2.02 Å", "O7, O8, O10 and O13": "1 V at 1.99 to 2.06 Å and 2 Sb at 1.99 to 2.02 Å", "O12": "2 Sb at 2.01 and 2.03 Å and 1 V at 2.05 Å"}, "shortest_distances_of_other_pairs_Å": {"V–Sb": 3.05, "V–V": 3.07, "Sb–Sb": 3.12}, "lowest_mixture_of_other_formulas": [{"formula": "VSbO4", "space_group": "I4_1md", "share_of_atoms": 0.625, "formation_energy_eV_per_atom": -2.094, "structure_is_from": "the Materials Project"}, {"formula": "V2SbO6", "space_group": "P4_2/mnm", "share_of_atoms": 0.375, "formation_energy_eV_per_atom": -2.218, "structure_is_by_analogy": true}], "energy_above_that_mixture_meV_per_atom": 4}, "notes_on_the_results": {"notes": ["Through their 6 O, V1 and V4 each share edges with 2 Sb, and corners with 4 V (V–O–V 127 to 131°) and 4 Sb. Through their 6 O, V2 and V5 each share edges with 1 V and 1 Sb, and corners with 4 V (V–O–V 128 to 132°) and 4 Sb. Through its 6 O, V3 shares edges with 1 V and 1 Sb, and corners with 2 V (V–O–V 127 to 128°) and 6 Sb. Through its 6 O, Sb1 shares edges with 2 V, and corners with 4 V and 4 Sb (Sb–O–Sb 130 to 132°). Through their 6 O, Sb2 and Sb3 each share edges with 2 V, and corners with 6 V and 2 Sb (Sb–O–Sb 130 to 133°). Through its 6 O, Sb4 shares edges with 1 V and 1 Sb, and corners with 6 V and 2 Sb (Sb–O–Sb 130 to 132°).", "Occupations of the d shells' natural orbitals, out of 1 for each spin, with U = 1 eV on V: V1, majority 0.97, 0.94, 0.27, 0.23, 0.15 and minority 0.22, 0.20, 0.10, 0.08, 0.04; V2, majority 0.97, 0.91, 0.27, 0.22, 0.15 and minority 0.23, 0.20, 0.11, 0.08, 0.05; V3, majority 0.97 × 2, 0.26, 0.22, 0.14 and minority 0.22, 0.20, 0.10, 0.07, 0.05; V4, majority 0.97 × 2, 0.26, 0.22, 0.15 and minority 0.22, 0.20, 0.10, 0.07, 0.04. Other sites are left out.", "The electrons with a U may settle in several states, and this is the lowest that a search found in this cell."]}, "run_times": {"relaxation_and_ground_state": ["The learned potential PET-OMat, first guess at the structure, which DFT may not use (48 atoms): 18 s on 4 vCPUs (AMD EPYC).", "r²SCAN+U single point, 75 runs: from 16 s (48 atoms, 40 k-points, light settings) to 3.5 min (96 atoms, 40 k-points, spin-polarised) on 16 vCPUs (AMD EPYC), summing to 86 min.", "r²SCAN+U search for the lowest filling of the orbitals, 2 runs (spin-polarised, light settings): 70 s (96 atoms, 4 k-points) and 5.9 min (48 atoms, 6 k-points) on 16 vCPUs (AMD EPYC).", "r²SCAN+U relaxation, 4 runs (spin-polarised): from 1.9 min (48 atoms, 40 k-points, 8 steps) to 8.8 min (48 atoms, 80 k-points, 17 steps) on 16 vCPUs (AMD EPYC), summing to 18 min.", "r²SCAN+U single point with band energies, 3 runs (96 atoms, spin-polarised): from 77 s (16 k-points, bands at 9 k-points) to 5.8 min (40 k-points, bands at 104 k-points) on 16 vCPUs (AMD EPYC), summing to 10 min.", "r²SCAN+U+SOC single point with band energies (96 atoms, 16 k-points, bands at 9 k-points): 7.0 min on 16 vCPUs (AMD EPYC).", "Together these used 34 vCPU-hours."]}}